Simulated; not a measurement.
{"formula": "Nb2Co", "space_group": "I4/mcm", "property": "electric field gradients and quadrupole couplings", "method": {"name": "r²SCAN", "program": "dft", "known_error": "In our tests on 74 crystals, 83 quadrupole couplings of various elements lay typically 10% from the measured ones, and within 25% four times in five, though small ones can be far off."}, "notes": ["The gradients are for atoms at rest. Vzz is the tensor's principal value of largest size. A coupling is the size of eQVzz/h, for the isotope's tabulated quadrupole moment Q (Stone, IAEA, INDC(NDS)-0833, 2021)."], "caution": "Some of these results are doubtful; see the notes after them.", "structure": {"cell": {"a": 6.078, "c": 5.002}, "sites": [["Nb", "8h", 0.1603, 0.6603, 0], ["Co", "4a", 0, 0, 0.25]], "relaxed_in": "r²SCAN", "starting_structure": "a calculated one, made by putting other elements into a structure from the Materials Project or the Crystallography Open Database and relaxing it with the learned potential PET-OMat"}, "values": {"sites": {"Nb": {"Vzz_1e21_V_per_m2": 5.6, "asymmetry": 0.63, "Vzz_axis": "at right angles to c (towards a neighbouring Nb)", "isotope": "93Nb", "quadrupole_coupling_size_MHz": 43.4, "highest_NQR_line_MHz": 6.99}, "Co": {"Vzz_1e21_V_per_m2": 0.7, "asymmetry": 0.0, "isotope": "59Co", "quadrupole_coupling_size_MHz": 7.07, "highest_NQR_line_MHz": 1.52}}}, "ground_state": {"method": "r²SCAN", "program": "dft", "energy_above_hull_meV_per_atom": 0, "magnetic_order": "none"}, "notes_on_the_results": {"notes": ["By Löwdin's projections, Nb's d orbitals hold 4.35 electrons, and dxy + dx²−y² − (dxz + dyz)/2 − dz² is −0.05, with z along the axis of Vzz. These counts move charge from anions to cations, so they compare only between sites with like neighbours, and to about 0.03 electron. A positive imbalance makes Vzz more positive, but uneven p orbitals, which aren't counted, often outweigh it.", "At Co, a coarser mesh of k-points may change the gradient by up to a quarter, or by 0.04 × 10²¹ V/m² where it is small."]}, "run_times": {"this_property": ["r²SCAN single point with electric field gradients (6 atoms, 17×17×17 k-mesh): 7 s on 16 vCPUs (AMD EPYC).", "r²SCAN single point with electric field gradients (6 atoms, 13×13×13 k-mesh): 14 s on 4 vCPUs (AMD EPYC).", "r²SCAN single point (6 atoms, 10×10×10 k-mesh): 14 s on 4 vCPUs (AMD EPYC).", "Together these used 3.7 vCPU-minutes."]}}